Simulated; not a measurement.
{"formula": "Ba2ScTaSe6", "space_group": "Fm-3m", "property": "refractive index and optical absorption", "method": {"name": "r²SCAN+rVV10 by independent particles, moved to HSE06's gap, without excitons, local fields, phonons or spin–orbit coupling", "program": "dft"}, "notes": ["The remaining notes are on the crystal's structure and ground state.", "With spin–orbit coupling a gap in r²SCAN+rVV10 is usually too narrow, so it needn't be nearer the real one than the gap without."], "caution": "Some of these results are doubtful; see the notes after them.", "values": {"refractive_index_at_589_nm": null, "onset_of_direct_absorption_at_1_per_μm_eV": null}, "structure": {"cell": {"a": 10.294}, "sites": [["Ba", "8c", 0.25, 0.25, 0.25], ["Sc", "4a", 0, 0, 0], ["Ta", "4b", 0.5, 0.5, 0.5], ["Se", "24e", 0.2539, 0, 0]], "relaxed_in": "r²SCAN+rVV10", "starting_structure": "a calculated one from the Open Quantum Materials Database"}, "ground_state": {"method": "r²SCAN+rVV10", "program": "dft", "energy_above_hull_meV_per_atom": 86, "magnetic_order": "none"}, "notes_on_the_results": {"notes": ["The unshifted direct gap is under 0.15 eV. The dipoles grow as one over that gap, and a shift doesn't shrink them, so the absorption near the edge can be far too high. So none of the figures in these notes is given as a value.", "Optical spectrum by independent particles, in the DFT code with r²SCAN+rVV10, without excitons, local fields, phonons or spin–orbit coupling. Every transition is moved up by 0.32 eV, which makes the least direct gap 0.46 eV, as in HSE06. That is also its band gap.", "The transition across r²SCAN+rVV10's least direct gap, at Γ, is forbidden or nearly so: its Kane energy 2|p|²/m is under 0.01 eV. The first one at that point whose mean Kane energy is 1 eV or more lies 0.47 eV higher.", "Averaged over polarisations, absorption reaches 1 per μm (10⁴ cm⁻¹) at 0.93 eV, which is 0.47 eV above the band gap of 0.46 eV, and 10 per μm at 1.32 eV. At 589 nm (2.10 eV) it is 30 per μm. Direct absorption that is under 1 per μm, but can still matter in a thick piece, begins at the least direct gap of 0.46 eV.", "Up to 7 eV, the mean ε₂, smoothed by 0.1 eV, has peaks of 15 at 2.4 eV, 8.8 at 3.2 eV, 6.7 at 5.3 eV and 8.5 at 6.3 eV.", "With the ions held, the mean permittivity is 12.30 in the static limit, for a long-wave index of 3.51. At 589 nm the refractive index is 3.60. That photon's energy lies above the direct gap, so the index there is the real part of a complex one, and can change fast with the wavelength. The index doesn't rise from 656 nm to 486, where it is 3.58 and 2.69, so it has no Abbe number.", "Sunlight (AM1.5G) offers 66.8 mA/cm² above the band gap of 0.46 eV, of which a film 500 nm thick on a mirror, with no reflection at its front, absorbs 53.3. With only the radiative loss of a perfect absorber with that gap, the film's efficiency would be 9.8%.", "The shift exceeds the gap that it corrects, so the strength of the absorption near the edge is uncertain.", "The remaining notes are on the crystal's structure and ground state.", "In r²SCAN+rVV10, a gap as narrow as this crystal's is often half the real one, or less."], "on_the_method": {"known_error": "Our tests don't cover a spectrum that fails its checks."}}, "run_times": {"this_property": ["HSE06 single point, 2 runs (10 atoms, 4×4×4 k-mesh): 16 to 17 s each on 16 vCPUs (AMD EPYC).", "HSE06 single point with band energies (10 atoms, 4×4×4 k-mesh, bands at 2 k-points): 26 s on 16 vCPUs (AMD EPYC).", "r²SCAN+rVV10 single point with independent-particle optics (10 atoms, 5×5×5 k-mesh, 140 bands, k·p interpolation between the k-points): 46 s on 4 vCPUs (AMD EPYC).", "r²SCAN+rVV10 single point with independent-particle optics (10 atoms, 5×5×5 k-mesh, 1 k-point for the optics, 34 empty bands): 22 s on 4 vCPUs (AMD EPYC).", "Together these used 20 vCPU-minutes."]}}